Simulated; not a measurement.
{"formula": "ScZr8", "space_group": "I4/mmm", "property": "plasma frequency and Fermi velocity", "method": {"name": "r²SCAN", "program": "The DFT code and BoltzTraP2 26.3.1", "known_error": "In our tests on 28 metals, its plasma frequencies missed the measured ones by 13% in the median and were mostly too high, most of all in the magnets Fe and FeSn, at 1.7 and 2.6 times the measured."}, "notes": ["BoltzTraP2 interpolated the bands from 4305 irreducible k-points. The sums over the Fermi surface are at 300 K, without spin–orbit coupling. The plasma frequency is Drude's, unscreened. All electrons are taken to have one mean free path λ, which isn't calculated. Correlations that make electrons heavier are left out."], "structure": {"cell": {"a": 9.659, "c": 4.51}, "sites": [["Sc", "2a", 0, 0, 0], ["Zr", "8h", 0.3331, 0.3331, 0], ["Zr", "8i", 0.3341, 0, 0]], "relaxed_in": "r²SCAN", "starting_structure": "a calculated one from the Alexandria database"}, "values": {"plasma_frequency_eV": 4.51, "rms_fermi_velocity_1e5_m_per_s": 3.48, "resistivity_times_mean_free_path_1e-16_ohm_m2": 9.19, "lowest_plasma_frequency_eV": 4.37, "highest_plasma_frequency_eV": 4.79, "resistivity_times_mean_free_path_along_best_axis_1e-16_ohm_m2": 8.33, "resistivity_times_mean_free_path_along_worst_axis_1e-16_ohm_m2": 9.7}, "ground_state": {"method": "r²SCAN", "program": "dft", "energy_above_hull_meV_per_atom": 88, "magnetic_order": "none"}, "notes_on_the_results": {"notes": ["The plasma frequency is 4.37 eV in the ab plane and 4.79 along c, with a root mean square of 4.51. On their own k-mesh, these sums have 1.51 states per eV and atom at the Fermi level.", "The resistivity times λ is 9.70 × 10⁻¹⁶ Ω m² in the ab plane and 8.33 along c, with a harmonic mean of 9.19.", "The remaining notes are on the crystal's structure and ground state.", "The crystal lies 88 meV per atom above another structure of this formula, one built by analogy with a form of ScZr₂Zn₆, in space group P6/mmm."]}, "run_times": {"this_property": ["r²SCAN single point with band energies (9 atoms, 192 k-points, bands at 46 k-points): 26 s on 4 vCPUs (Intel Xeon).", "r²SCAN single point with band energies, 12 runs (9 atoms, 192 k-points): from 5 s (bands at 110 k-points) to 77 s (bands at 1,435 k-points) on 16 vCPUs, summing to 4.4 min.", "BoltzTraP2, band interpolation and Boltzmann transport, 5 runs (9 atoms, 11 bands): from 3 s (46 irreducible k-points) to 21 s (1,595 irreducible k-points) on 4 vCPUs (AMD EPYC), summing to 38 s.", "BoltzTraP2, band interpolation and Boltzmann transport (9 atoms, 11 bands, 4,305 irreducible k-points): 92 s on 32 vCPUs (AMD EPYC).", "Together these used 2.1 vCPU-hours."]}}